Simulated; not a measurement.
{"molecule": "HfCp2Cl2", "what": "How dichlorobis(cyclopentadienyl)hafnium ionises, takes up an electron and breaks into ions, in the gas", "formula": "C10H10Cl2Hf", "ligands": {"Cp": "cyclopentadienyl"}, "about": "Each species is calculated as one molecule in vacuum, in its lowest form found. Molecules are chosen to fill series, and some have never been made.", "series": ["The ions of MCp2Cl2, in the gas", "The ions of HfCl2X2, in the gas", "The ions of HfCp2X2, in the gas", "The ions of HfCpₙCl2, in the gas", "The ions of HfCp₄₋ₙClₙ, in the gas", "The ions of HfCp2Clₙ, in the gas", "Ions by the loss of Cp from MCp2Cl2, in the gas", "Ions by the loss of X from HfCl2X2, in the gas", "Ions by the loss of Cp from HfCp2X2, in the gas", "Ions by the loss of Cp from HfCp2Clₙ, in the gas", "Ions by the loss of Cl from MCp2Cl2, in the gas", "Ions by the loss of Cl from HfCl2X2, in the gas", "Ions by the loss of X from HfCp2X2, in the gas", "Ions by the loss of Cl from HfCpₙCl2, in the gas", "Ions by the loss of Cl from HfCp₄₋ₙClₙ, in the gas"], "method": {"program": "PySCF 2.15.1, with density fitting. Our own code converges most of its orbitals, by direct minimisation, moves the atoms, and does some of its sums in a faster order.", "structures": "Relaxed in ωB97X-D3(BJ) and def2-TZVP (def2-SVP on C and H past 12 atoms), with core potentials beyond Kr, and with diffuse s and p functions for an anion. Differences of its forces gave the harmonic vibrations. Hirshfeld's charges and spins rest on spherical, spin-restricted Hartree–Fock atoms in their ground configurations, with fractional fillings.", "search": "A neutral's shapes, conformers and spins were searched with the learned potential OrbMol-v2, and then with DFT. Each ion was relaxed in its likely spins, first in def2-SVP, from the neutral's structure, from forms that the potential proposed and, with up to 8 atoms, from stretched and bent ones. It's the lowest form that any start reached, even if its bonds changed. Other isomers weren't searched for, and may lie lower.", "energies": "Differences of single points on those structures, with all electrons and scalar relativity (X2C), in x2c-TZVPPall with diffuse s, p and d functions (on H, x2c-TZVPall with a diffuse s). Each electronic state is the lowest found in ωB97X-D3(BJ), and the other methods start from it. Open shells are unrestricted, and so is a singlet where that was found to lower it. The main method is ωB97M-V, whose VV10 term is added after convergence, and B2GP-PLYP is a double hybrid. Each species has the spin that is lowest in ωB97M-V, unless all three other functionals put another lower. PBE0, and r²SCAN more so, tend to spread a hole or an extra electron too widely, which makes such ions too stable. An anion counts only if it holds its electron, in ωB97M-V and at its own structure, since the energy of one that doesn't depends on the basis.", "shared_terms": "Every method's value includes the same spin–orbit shift, from two-component X2C with Boettger's screening, in a split-valence basis, with 30% exact and 70% non-collinear Slater exchange, whose spin part is scaled where a transition metal's spin would otherwise change. In tests that scaling itself lowered a state by up to 0.14 eV (2% of an ionisation energy), and which states had it isn't recorded. The shift can also miss much of a degenerate level's lowering, which matters most in small radicals of heavy metals. Adiabatic values and thresholds are for 0 K, with the same unscaled zero-point energies. Vertical ones have none. An affinity is positive where the anion lies below the neutral.", "neutrals_whose_search_was_refined_in_PBE0-D3(BJ)_in_dft": ["HfCp2Cl2", "HfCpCl2", "Cp", "HfCp2Cl"]}, "checks_against_measurements": ["On 24 measured vertical ionisation energies of transition metals' compounds (d⁰ and d¹⁰ halides and oxides, metallocenes and two carbonyls), ωB97M-V is off by a mean of 0.22 eV (2.3%), which passes the limit of 5% that was set beforehand, as do its trends. It had no case like this one, so this counts as unchecked.", "On 23 measured adiabatic ionisation energies of transition metals' compounds (small oxides, carbonyls, Cp compounds and three monofluorides), ωB97M-V is off by a mean of 0.22 eV (2.9%), which passes the limit of 5% that was set beforehand, as do its trends. It had no case like this one, so this counts as unchecked.", "On 36 measured adiabatic electron affinities of transition metals' compounds (mostly oxides and carbonyls, with only two halides), ωB97M-V is off by a mean of 0.20 eV (9.8%), which passes the limit of 12% that was set beforehand, as do its trends. It had no case like this one, so this counts as unchecked.", "On 14 measured vertical detachment energies (two thirds of them of metal halides' closed-shell anions), ωB97M-V is off by a mean of 0.13 eV (2.7%), but that is too few to judge. It gave no value for 1 more. Its mean signed error is -2.0%, and its largest is 0.22 eV. Its differences between related molecules are 17% off, and 5 of the 5 that are clearly not zero have the right sign. The other methods' mean errors are PBE0-D3(BJ) 11.1% on 14, r²SCAN-D4 15.0% on 14, B2GP-PLYP-D3(BJ) 5.4% on 14, CCSD(T) 1.2% on 14.", "On 16 measured thresholds of dissociative ionisation (of halomethanes, three hydrides and three carbonyls), ωB97M-V is off by a mean of 0.25 eV (2.1%), which passes the limit of 3% that was set beforehand, as do its trends. It had no case like this one, so this counts as unchecked.", "Vertical affinities and the other thresholds have no check of their own."], "check_of_the_search": "120 of these molecules, of up to 25 atoms, were drawn at random and calculated again from other starts, with twice the search. Of 63 main-group ones, 59 kept their ionisation energies and adiabatic affinity within 0.05 eV (about 0.5% of an ionisation energy), and in 1 a value changed by over 0.2 eV or only one search found the ion. Of 57 with a transition metal, 54 kept their ionisation energies and adiabatic affinity within 0.05 eV (about 0.5% of an ionisation energy), and in none a value changed by over 0.2 eV or only one search found the ion.", "check_in_a_second_code": "Psi4 1.11 repeated ωB97M-V's single points for 56 small molecules drawn at random, from its own first guess and with no search for the electronic state. Of 99 adiabatic ionisation energies and affinities, 88 agree within 0.02 eV (about 0.2% of an ionisation energy, or 1% of an affinity), and 9 differ by over 0.1 eV. In 8 of those Psi4's total energies are the higher, as they would be if it stopped in a higher state. The median difference is 0.3 meV. ", "doubts": ["Some of these results are doubtful; see the notes after them."], "ionisation": {"vertical_ionisation_energy": {"eV": {"ωB97M-V": 8.74, "PBE0-D3(BJ)": 8.39, "r²SCAN-D4": 8.19, "B2GP-PLYP-D3(BJ)": 8.55}, "agreement": "They agree on its sign, and span 0.55 eV (6% of ωB97M-V's).", "of_which_eV": {"spin–orbit": 0.0}}, "adiabatic_ionisation_energy": {"eV": {"ωB97M-V": 8.43, "PBE0-D3(BJ)": 8.16, "r²SCAN-D4": 7.99, "B2GP-PLYP-D3(BJ)": 8.32}, "agreement": "They agree on its sign, and span 0.44 eV (5% of ωB97M-V's).", "of_which_eV": {"zero-point": -0.05, "spin–orbit": 0.0}}, "the_ion's_relaxation_from_the_neutral's_structure_in_ωB97M-V_eV": -0.25, "the_orbital_that_is_emptied_in_ωB97M-V": {"percent_on": {"C 2p": 74, "Cl 3p": 19, "Hf 5d": 5}, "rms_radius_Å": 2.6, "without_that_electron_it_is_a": "doublet"}}, "attachment": {"vertical_electron_affinity": {"eV": {"ωB97M-V": 0.13, "PBE0-D3(BJ)": 0.19, "r²SCAN-D4": 0.25, "B2GP-PLYP-D3(BJ)": 0.05}, "agreement": "They leave its sign open, as one is within 0.05 eV of zero, and span 0.20 eV (154% of ωB97M-V's).", "of_which_eV": {"spin–orbit": 0.01}}, "adiabatic_electron_affinity": {"eV": {"ωB97M-V": 0.59, "PBE0-D3(BJ)": 0.61, "r²SCAN-D4": 0.65, "B2GP-PLYP-D3(BJ)": 0.52}, "agreement": "They agree on its sign, and span 0.13 eV (22% of ωB97M-V's).", "of_which_eV": {"zero-point": 0.09, "spin–orbit": 0.01}}, "anion's_vertical_detachment_energy": {"eV": {"ωB97M-V": 0.9, "PBE0-D3(BJ)": 0.94, "r²SCAN-D4": 0.97, "B2GP-PLYP-D3(BJ)": 0.84}, "agreement": "They agree on its sign, and span 0.13 eV (14% of ωB97M-V's).", "of_which_eV": {"spin–orbit": 0.01}}, "the_ion's_relaxation_from_the_neutral's_structure_in_ωB97M-V_eV": -0.37, "the_extra_electron's_orbital_in_the_relaxed_anion_in_ωB97M-V": {"percent_on": {"Hf 5d": 51, "C 2p": 26, "Cl 3p": 10, "beyond the free atoms' filled and partly filled shells": 10}, "rms_radius_Å": 2.1, "without_that_electron_it_is_a": "singlet"}}, "breaking": {"a_threshold_is": "The least energy that an electron has to bring, for two parts at rest in their lowest forms. An ion can appear later than that, since no barrier or rate of breaking is calculated, and attachment happens only at the molecule's resonances, which aren't calculated either. A negative threshold means that the step gives out energy. To break a bond into neutrals or an ion pair, an electron usually has to excite the molecule first, which can take several eV more than the energy given. Only the breaks that are listed were calculated, and another, such as one within a ligand or the loss of H2 or HX, may need less.", "breaks": [{"parts": [{"species": "HfCpCl2", "name": "dichloro(cyclopentadienyl)hafnium", "spins": {"HfCpCl2": "doublet", "HfCpCl2⁺": "singlet", "HfCpCl2⁻": "singlet"}, "in_ωB97M-V_eV": {"adiabatic ionisation energy": 6.72, "adiabatic electron affinity": 0.72}}, {"species": "Cp", "name": "cyclopentadienyl radical", "spins": {"Cp": "doublet", "Cp⁺": "triplet", "Cp⁻": "singlet"}, "in_ωB97M-V_eV": {"adiabatic ionisation energy": 8.32, "adiabatic electron affinity": 1.78}}], "thresholds": [{"bond dissociation energy at 0 K": "HfCp2Cl2 → HfCpCl2 + Cp", "eV": {"ωB97M-V": 4.01, "PBE0-D3(BJ)": 3.87, "r²SCAN-D4": 3.72, "B2GP-PLYP-D3(BJ)": 4.18}, "agreement": "They agree on its sign, and span 0.46 eV (11% of ωB97M-V's).", "of_which_eV": {"zero-point": -0.23, "spin–orbit": 0.02}}, {"dissociative ionisation": "e⁻ + HfCp2Cl2 → HfCpCl2⁺ + Cp + 2 e⁻", "eV": {"ωB97M-V": 10.73, "PBE0-D3(BJ)": 10.6, "r²SCAN-D4": 10.53, "B2GP-PLYP-D3(BJ)": 10.89}, "agreement": "They agree on its sign, and span 0.36 eV (3% of ωB97M-V's).", "of_which_eV": {"zero-point": -0.21, "spin–orbit": 0.02}, "dissociation_energy_of_HfCp2Cl2⁺_into_these_in_ωB97M-V_eV": 2.3}, {"dissociative ionisation": "e⁻ + HfCp2Cl2 → HfCpCl2 + Cp⁺ + 2 e⁻", "eV": {"ωB97M-V": 12.33, "PBE0-D3(BJ)": 12.11, "r²SCAN-D4": 11.92, "B2GP-PLYP-D3(BJ)": 12.36}, "agreement": "They agree on its sign, and span 0.44 eV (4% of ωB97M-V's).", "of_which_eV": {"zero-point": -0.15, "spin–orbit": 0.02}, "dissociation_energy_of_HfCp2Cl2⁺_into_these_in_ωB97M-V_eV": 3.9}, {"dissociative attachment": "e⁻ + HfCp2Cl2 → HfCpCl2⁻ + Cp", "eV": {"ωB97M-V": 3.29, "PBE0-D3(BJ)": 3.19, "r²SCAN-D4": 3.05, "B2GP-PLYP-D3(BJ)": 3.4}, "agreement": "They agree on its sign, and span 0.35 eV (11% of ωB97M-V's).", "of_which_eV": {"zero-point": -0.3, "spin–orbit": -0.01}, "dissociation_energy_of_HfCp2Cl2⁻_into_these_in_ωB97M-V_eV": 3.88}, {"dissociative attachment": "e⁻ + HfCp2Cl2 → HfCpCl2 + Cp⁻", "eV": {"ωB97M-V": 2.23, "PBE0-D3(BJ)": 2.14, "r²SCAN-D4": 2.03, "B2GP-PLYP-D3(BJ)": 2.34}, "agreement": "They agree on its sign, and span 0.31 eV (14% of ωB97M-V's).", "of_which_eV": {"zero-point": -0.23, "spin–orbit": 0.02}, "dissociation_energy_of_HfCp2Cl2⁻_into_these_in_ωB97M-V_eV": 2.82}, {"ion pair": "e⁻ + HfCp2Cl2 → HfCpCl2⁺ + Cp⁻ + e⁻", "eV": {"ωB97M-V": 8.95, "PBE0-D3(BJ)": 8.87, "r²SCAN-D4": 8.84, "B2GP-PLYP-D3(BJ)": 9.06}, "agreement": "They agree on its sign, and span 0.22 eV (2% of ωB97M-V's).", "of_which_eV": {"zero-point": -0.21, "spin–orbit": 0.02}}]}, {"parts": [{"species": "HfCp2Cl", "name": "chlorobis(cyclopentadienyl)hafnium", "spins": {"HfCp2Cl": "doublet", "HfCp2Cl⁺": "singlet", "HfCp2Cl⁻": "singlet"}, "in_ωB97M-V_eV": {"adiabatic ionisation energy": 5.88, "adiabatic electron affinity": 0.38}}, {"species": "Cl", "name": "chlorine atom", "spins": {"Cl": "doublet", "Cl⁺": "triplet", "Cl⁻": "singlet"}, "in_ωB97M-V_eV": {"adiabatic ionisation energy": 12.99, "adiabatic electron affinity": 3.59}}], "thresholds": [{"bond dissociation energy at 0 K": "HfCp2Cl2 → HfCp2Cl + Cl", "eV": {"ωB97M-V": 4.66, "PBE0-D3(BJ)": 4.57, "r²SCAN-D4": 4.6, "B2GP-PLYP-D3(BJ)": 4.72}, "agreement": "They agree on its sign, and span 0.15 eV (3% of ωB97M-V's).", "of_which_eV": {"zero-point": -0.08, "spin–orbit": -0.05}}, {"dissociative ionisation": "e⁻ + HfCp2Cl2 → HfCp2Cl⁺ + Cl + 2 e⁻", "eV": {"ωB97M-V": 10.55, "PBE0-D3(BJ)": 10.48, "r²SCAN-D4": 10.6, "B2GP-PLYP-D3(BJ)": 10.58}, "agreement": "They agree on its sign, and span 0.12 eV (1% of ωB97M-V's).", "of_which_eV": {"zero-point": -0.05, "spin–orbit": -0.05}, "dissociation_energy_of_HfCp2Cl2⁺_into_these_in_ωB97M-V_eV": 2.12}, {"dissociative ionisation": "e⁻ + HfCp2Cl2 → HfCp2Cl + Cl⁺ + 2 e⁻", "eV": {"ωB97M-V": 17.65, "PBE0-D3(BJ)": 17.55, "r²SCAN-D4": 17.63, "B2GP-PLYP-D3(BJ)": 17.6}, "agreement": "They agree on its sign, and span 0.10 eV (1% of ωB97M-V's).", "of_which_eV": {"zero-point": -0.08, "spin–orbit": -0.02}, "dissociation_energy_of_HfCp2Cl2⁺_into_these_in_ωB97M-V_eV": 9.22}, {"dissociative attachment": "e⁻ + HfCp2Cl2 → HfCp2Cl⁻ + Cl", "eV": {"ωB97M-V": 4.28, "PBE0-D3(BJ)": 4.18, "r²SCAN-D4": 4.16, "B2GP-PLYP-D3(BJ)": 4.24}, "agreement": "They agree on its sign, and span 0.12 eV (3% of ωB97M-V's).", "of_which_eV": {"zero-point": -0.18, "spin–orbit": -0.07}, "dissociation_energy_of_HfCp2Cl2⁻_into_these_in_ωB97M-V_eV": 4.88}, {"dissociative attachment": "e⁻ + HfCp2Cl2 → HfCp2Cl + Cl⁻", "eV": {"ωB97M-V": 1.08, "PBE0-D3(BJ)": 1.05, "r²SCAN-D4": 1.03, "B2GP-PLYP-D3(BJ)": 1.21}, "agreement": "They agree on its sign, and span 0.18 eV (17% of ωB97M-V's).", "of_which_eV": {"zero-point": -0.08, "spin–orbit": -0.01}, "dissociation_energy_of_HfCp2Cl2⁻_into_these_in_ωB97M-V_eV": 1.67}, {"ion pair": "e⁻ + HfCp2Cl2 → HfCp2Cl⁺ + Cl⁻ + e⁻", "eV": {"ωB97M-V": 6.96, "PBE0-D3(BJ)": 6.96, "r²SCAN-D4": 7.03, "B2GP-PLYP-D3(BJ)": 7.07}, "agreement": "They agree on its sign, and span 0.11 eV (2% of ωB97M-V's).", "of_which_eV": {"zero-point": -0.05, "spin–orbit": -0.01}}]}], "notes": ["In ωB97M-V the lowest dissociative ionisation here is e⁻ + HfCp2Cl2 → HfCp2Cl⁺ + Cl + 2 e⁻, at 10.55 eV. Another is lower in r²SCAN-D4.", "In ωB97M-V the lowest dissociative attachment here is e⁻ + HfCp2Cl2 → HfCp2Cl + Cl⁻, at 1.08 eV. It's the lowest in the other methods too."]}, "structures": [{"species": "HfCp2Cl2", "spin": "singlet", "in_ωB97X-D3(BJ)": {"parts": [{"part": "Hf", "count": 1, "Hirshfeld_charge_e": 0.51}, {"part": "Cp", "count": 2, "distances_Å": {"Hf–C": [2.483, 2.494, 2.502, 2.511, 2.521]}, "Hirshfeld_charge_e": 0.01}, {"part": "Cl", "count": 2, "distances_Å": {"Hf–Cl": 2.407}, "Hirshfeld_charge_e": -0.27}], "angles_degrees": {"Cl–Hf–Cl": [99], "Cl–Hf–Cp": [106, 107], "Cp–Hf–Cp": [129]}, "zero_point_energy_eV": 4.736, "atoms_Å": "Hf 0.000 0.000 0.000; C -2.319 0.309 -0.886; C -2.133 -1.079 -0.713; C -1.125 -1.505 -1.624; C -0.726 -0.377 -2.384; C -1.441 0.746 -1.917; H -2.994 0.945 -0.314; H -2.666 -1.712 -0.004; H -0.751 -2.521 -1.745; H 0.046 -0.368 -3.152; H -1.318 1.773 -2.257; C 1.548 -0.560 1.896; C 0.312 -0.228 2.491; C -0.648 -1.187 2.082; C 0.018 -2.148 1.267; C 1.368 -1.755 1.146; H 2.471 0.015 1.968; H 0.114 0.648 3.105; H -1.698 -1.204 2.373; H -0.435 -3.028 0.814; H 2.134 -2.256 0.555; Cl 2.067 0.329 -1.190; Cl -0.357 2.263 0.740"}}, {"species": "HfCp2Cl2⁺", "spin": "doublet", "⟨S²⟩_in_ωB97M-V": 0.77, "starts_relaxed": {"by the learned potential": 28, "by DFT": 2}, "in_ωB97X-D3(BJ)": {"parts": [{"part": "Hf", "count": 1, "Hirshfeld_charge_e": 0.53, "Hirshfeld_spin": 0.01}, {"part": "Cp", "count": 1, "distances_Å": {"Hf–C": [2.54, 2.55, 2.551, 2.584, 2.598]}, "Hirshfeld_charge_e": 0.46, "Hirshfeld_spin": 0.59}, {"part": "Cp", "count": 1, "distances_Å": {"Hf–C": [2.475, 2.491, 2.503, 2.521, 2.54]}, "Hirshfeld_charge_e": 0.33, "Hirshfeld_spin": 0.31}, {"part": "Cl", "count": 2, "distances_Å": {"Hf–Cl": 2.34}, "Hirshfeld_charge_e": -0.16, "Hirshfeld_spin": 0.04}], "angles_degrees": {"Cl–Hf–Cl": [100], "Cl–Hf–Cp": [107, 108, 110, 111], "Cp–Hf–Cp": [119]}, "zero_point_energy_eV": 4.682, "atoms_Å": "Hf 0.000 0.000 0.000; C -2.381 0.115 -0.908; C -2.169 -1.251 -0.691; C -1.111 -1.701 -1.596; C -0.719 -0.615 -2.368; C -1.518 0.522 -1.968; H -3.100 0.751 -0.395; H -2.743 -1.892 -0.022; H -0.751 -2.725 -1.695; H 0.035 -0.612 -3.154; H -1.465 1.522 -2.403; C 1.485 -0.807 1.808; C 0.263 -0.402 2.444; C -0.749 -1.282 2.037; C -0.159 -2.256 1.156; C 1.214 -1.942 1.009; H 2.454 -0.318 1.918; H 0.149 0.442 3.123; H -1.787 -1.263 2.371; H -0.657 -3.139 0.757; H 1.939 -2.482 0.400; Cl 1.983 0.450 -1.158; Cl -0.528 2.157 0.738"}}, {"species": "HfCp2Cl2⁻", "spin": "doublet", "⟨S²⟩_in_ωB97M-V": 0.75, "starts_relaxed": {"by the learned potential": 28, "by DFT": 2}, "in_ωB97X-D3(BJ)": {"parts": [{"part": "Hf", "count": 1, "Hirshfeld_charge_e": 0.41, "Hirshfeld_spin": 0.53}, {"part": "Cp", "count": 2, "distances_Å": {"Hf–C": [2.433, 2.452, 2.476, 2.525, 2.543]}, "Hirshfeld_charge_e": -0.33, "Hirshfeld_spin": 0.19}, {"part": "Cl", "count": 2, "distances_Å": {"Hf–Cl": 2.538}, "Hirshfeld_charge_e": -0.38, "Hirshfeld_spin": 0.05}], "angles_degrees": {"Cl–Hf–Cl": [88], "Cl–Hf–Cp": [106, 107], "Cp–Hf–Cp": [134]}, "zero_point_energy_eV": 4.647, "atoms_Å": "Hf 0.000 0.000 0.000; C -2.292 0.038 -0.869; C -1.818 -1.306 -0.952; C -0.769 -1.357 -1.923; C -0.633 -0.048 -2.462; C -1.553 0.802 -1.822; H -3.097 0.410 -0.235; H -2.228 -2.156 -0.410; H -0.202 -2.238 -2.225; H 0.129 0.266 -3.172; H -1.621 1.880 -1.958; C 1.632 -0.652 1.809; C 0.585 0.008 2.476; C -0.615 -0.732 2.288; C -0.281 -1.886 1.512; C 1.109 -1.830 1.193; H 2.648 -0.278 1.697; H 0.658 0.980 2.961; H -1.595 -0.478 2.691; H -0.956 -2.701 1.258; H 1.681 -2.566 0.628; Cl 2.207 0.556 -1.123; Cl -0.211 2.461 0.586"}}], "notes_on_the_results": {"doubts": ["The methods disagree on the spin of HfCpCl2⁻: the triplet is lower in r²SCAN-D4, by up to 0.02 eV. The relaxed HfCpCl2⁻ is taken as the singlet in every method."]}, "run_times": ["ωB97X-D3(BJ) relaxations of a neutral species, with its vibrations, and its single points in four functionals and with spin–orbit coupling, and its ions at that structure, its Hartree–Fock orbitals and its dipole in small fields, in PySCF, 2 runs (22 to 23 atoms): 2,275 to 2,521 s each on 16 vCPUs (AMD EPYC).", "search over the ions' shapes, conformers and spins, with the learned potential OrbMol-v2, 4 runs (10 to 23 atoms): 28 to 566 s each on 4 vCPUs (AMD EPYC).", "ωB97X-D3(BJ) relaxations of a cation, with its vibrations, and its single points in four functionals and with spin–orbit coupling, in PySCF, 2 runs (22 to 23 atoms): 1,896 to 3,040 s each on 16 vCPUs (AMD EPYC).", "ωB97X-D3(BJ) relaxations of an anion, with its vibrations, and its single points in four functionals and with spin–orbit coupling, in PySCF, 2 runs (22 to 23 atoms): 3,721 to 4,844 s each on 16 vCPUs (AMD EPYC).", "ωB97X-D3(BJ) relaxations of a neutral species, with its vibrations, and its single points in four functionals and with spin–orbit coupling, and its ions at that structure, its Hartree–Fock orbitals and its dipole in small fields, in PySCF (13 atoms): 1,388 s on 8 vCPUs (AMD EPYC).", "ωB97X-D3(BJ) relaxations of a cation, with its vibrations, and its single points in four functionals and with spin–orbit coupling, in PySCF (13 atoms): 983 s on 8 vCPUs (AMD EPYC).", "ωB97X-D3(BJ) relaxations of an anion, with its vibrations, and its single points in four functionals and with spin–orbit coupling, in PySCF (13 atoms): 1,070 s on 8 vCPUs (AMD EPYC).", "ωB97X-D3(BJ) relaxations of a neutral species, with its vibrations, and its single points in four functionals and with spin–orbit coupling, and its ions at that structure, its Hartree–Fock orbitals and its dipole in small fields, in PySCF, 2 runs (1 to 10 atoms): 20 to 519 s each on 4 vCPUs (AMD EPYC).", "ωB97X-D3(BJ) relaxations of a cation, with its vibrations, and its single points in four functionals and with spin–orbit coupling, in PySCF, 2 runs (1 to 10 atoms): 14 to 537 s each on 4 vCPUs (AMD EPYC).", "ωB97X-D3(BJ) relaxations of an anion, with its vibrations, and its single points in four functionals and with spin–orbit coupling, in PySCF, 2 runs (1 to 10 atoms): 13 to 441 s each on 4 vCPUs (AMD EPYC)."]}